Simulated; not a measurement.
{"formula": "La3NbO4Se2F2", "space_group": "Pnma", "property": "relaxed structure and formation energy", "method": {"name": "r²SCAN", "program": "dft", "known_error": "On oxides and halides in our tests, it missed measured formation enthalpies by 0.07 eV per atom and volumes by 1% on average. Its competing phases and elements may have used any of our builds. Put on one zero, their energies agreed within 0.13 meV per atom in nine of ten, but about one magnetic run in fifty ended in another state."}, "notes": ["A learned potential took the relaxation's first steps, and DFT finished it. No distortion of lower symmetry was looked for, except any that an order of spins or orbitals brings, so the crystal may be unstable against one.", "The hull is built from a list of measured and predicted phases of these elements, in the same method. Most of those were relaxed by a learned potential and then loosely by DFT, which in a few left the potential's cell as it was.", "In our tests the cohesive energies of 22 transition metals missed by 0.4 eV per atom on average, and a compound carries its elements' errors in proportion.", "A label such as La1 counts that element's sites, in the structure's order.", "Our list of phases has no other structure of this formula, so none was compared.", "The gap in r²SCAN is typically 20 to 30% too narrow, by our tests."], "values": {"formation_energy_eV_per_atom": -3.397, "energy_above_hull_meV_per_atom": 0, "cohesive_energy_eV_per_atom": 6.43, "band_gap_eV": 2.0, "gap_is_direct": true, "least_direct_gap_eV": 2.0, "density_g_per_cm3": 6.18, "volume_Å3_per_atom": 17.22, "magnetic_order": "none", "dimensions_of_bonding": 3, "is_polar": false, "nearest_neighbours_Å": {"Nb–O": 1.81, "La–F": 2.41, "La–O": 2.51, "Nb–Se": 2.98, "La–Se": 3.06}, "neighbours": {"La1": "5 F (2 at 2.42, 1 at 2.54 and 2 at 2.61 Å), 2 O at 2.52 and 2.59 Å and 2 Se at 3.13 Å", "La2": "1 F at 2.41 Å, 5 O (2 at 2.53, 2 at 2.63 and 1 at 2.72 Å) and 3 Se (2 at 3.06 and 1 at 3.16 Å)", "La3": "3 O (2 at 2.51 and 1 at 2.71 Å), 1 F at 2.55 Å and 5 Se (4 at 3.14 and 1 at 3.16 Å)", "Nb": "5 O at 1.81 to 2.04 Å and 1 Se at 2.98 Å [NbO₅Se octahedron, uneven bonds, angles 75 to 105°]", "O1 and O2": "1 Nb at 1.91 to 2.00 Å and 3 La at 2.51 to 2.63 Å", "O3": "1 Nb at 1.81 Å and 2 La at 2.53 Å", "O4": "2 Nb at 2.04 Å (159° apart) and 2 La at 2.71 and 2.72 Å", "Se1": "1 Nb at 2.98 Å and 5 La (2 at 3.06, 2 at 3.14 and 1 at 3.16 Å)", "Se2": "5 La (2 at 3.13, 2 at 3.14 and 1 at 3.16 Å)", "F1": "3 La (1 at 2.41 and 2 at 2.42 Å)", "F2": "4 La (1 at 2.54, 1 at 2.55 and 2 at 2.61 Å)"}, "shortest_distances_of_other_pairs_Å": {"La–Nb": 3.56}, "lowest_mixture_of_other_formulas": [{"formula": "LaSeF", "space_group": "P6_3/mmc", "share_of_atoms": 0.5, "formation_energy_eV_per_atom": -3.346, "structure_is_from": "the Materials Project"}, {"formula": "LaNbO4", "space_group": "C2/c", "share_of_atoms": 0.5, "formation_energy_eV_per_atom": -3.424, "structure_is_from": "the Materials Project"}], "energy_above_that_mixture_meV_per_atom": -12}, "structure": {"cell": {"a": 11.357, "b": 4.006, "c": 18.173}, "sites": [["La", "4c", 0.004, 0.25, 0.1067], ["La", "4c", 0.0656, 0.25, 0.6987], ["La", "4c", 0.2938, 0.25, 0.9679], ["Nb", "4c", 0.1938, 0.25, 0.3046], ["O", "4c", 0.0547, 0.25, 0.2458], ["O", "4c", 0.282, 0.25, 0.3999], ["O", "4c", 0.3153, 0.25, 0.2398], ["O", "4c", 0.3277, 0.25, 0.8203], ["Se", "4c", 0.007, 0.25, 0.42], ["Se", "4c", 0.2851, 0.25, 0.5915], ["F", "4c", 0.0618, 0.25, 0.8314], ["F", "4c", 0.0692, 0.25, 0.9732]], "relaxed_in": "r²SCAN", "before_relaxation": {"source": "a calculated one from the Materials Project", "space_group": "Pnma", "cell": {"a": 11.425, "b": 4.029, "c": 18.262}, "sites": [["La", "4c", 0.0038, 0.25, 0.1066], ["La", "4c", 0.0664, 0.25, 0.6985], ["La", "4c", 0.2938, 0.25, 0.9682], ["Nb", "4c", 0.1922, 0.25, 0.3049], ["O", "4c", 0.0522, 0.25, 0.245], ["O", "4c", 0.2821, 0.25, 0.4012], ["O", "4c", 0.3143, 0.25, 0.2386], ["O", "4c", 0.3302, 0.25, 0.8211], ["Se", "4c", 0.0066, 0.25, 0.4203], ["Se", "4c", 0.2845, 0.25, 0.5914], ["F", "4c", 0.0619, 0.25, 0.8315], ["F", "4c", 0.0697, 0.25, 0.9738]]}}, "notes_on_the_results": {"notes": ["Through its 2 O, 2 Se and 5 F, La1 shares faces with 3 La, edges with 6 La, and corners with 4 La and 2 Nb. Through its 5 O, 3 Se and 1 F, La2 shares faces with 3 La and 2 Nb, edges with 4 La, and corners with 4 La and 2 Nb. Through its 3 O, 5 Se and 1 F, La3 shares faces with 4 La and 2 Nb, edges with 6 La, and corners with 4 La and 1 Nb. Through its 5 O and 1 Se, Nb shares faces with 4 La, and corners with 5 La and 2 Nb (Nb–O–Nb 159°).", "The formation energy is relative to double hcp La, bcc Nb, O₂ molecules, trigonal Se and F₂ molecules.", "The relaxed crystal is itself among the listed phases, one from the Materials Project, and the Materials Project or the COD lists a sample in its space group.", "No moments survive from a start with parallel spins.", "The band gap is direct, at Γ."]}, "run_times": {"relaxation_and_ground_state": ["The learned potential PET-MAD, first guess at the structure, which DFT may not use (48 atoms): 19 s on 4 vCPUs (AMD EPYC).", "r²SCAN single point, 2 runs (48 atoms): 29 s (48 k-points) and 34 s (12 k-points, spin-polarised) on 16 vCPUs (AMD EPYC).", "r²SCAN relaxation (48 atoms, 12 k-points, 7 steps): 41 s on 16 vCPUs (AMD EPYC).", "r²SCAN single point with band energies, 2 runs (48 atoms, 12 k-points): 17 s (bands at 4 k-points) and 49 s (bands at 32 k-points) on 16 vCPUs (AMD EPYC).", "Together these used 47 vCPU-minutes."]}}